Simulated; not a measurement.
{"formula": "Cs2Ce2SeS3", "space_group": "P3m1", "property": "Bader charges", "method": {"name": "r²SCAN+rVV10, with Bader's analysis of the density", "program": "our DFT code", "known_error": "In our tests on over 100 crystals, our DFT code's and VASP's mean charges of an element differed by 0.01 e in the median, and by about 0.3 e at most, in perchlorates, where our DFT code's match a calculation with all the electrons."}, "notes": ["A Bader charge is not an oxidation state: in a salt it's usually smaller, and in an alloy it also counts how the atoms share the space.", "Our own script averages the atoms' charges, and gives any maximum of the density on a bond between two like atoms of a non-metal or metalloid to those atoms.", "The remaining notes are on the crystal's structure and ground state.", "r²SCAN leaves the 4f electron of trivalent Ce at the Fermi level, which can make an insulator a metal. A partly filled 4f shell has several states in r²SCAN, and a calculation can end in one that is up to 0.1 eV per atom above the lowest.", "Beside the open 4f shell of trivalent Ce, Eu or Yb, the gap in r²SCAN+rVV10 usually opens at the 4f levels, and was 4 to 8 times too narrow in our tests on five oxides.", "r²SCAN+rVV10 can choose the wrong magnetic order, or give one to a crystal that really has none."], "structure": {"cell": {"a": 4.289, "c": 16.176}, "sites": [["Cs", "1a", 0, 0, 0], ["Cs", "1b", "1/3", "2/3", 0.4924], ["Ce", "1c", "2/3", "1/3", 0.246], ["Ce", "1c", "2/3", "1/3", 0.7538], ["Se", "1a", 0, 0, 0.6514], ["S", "1a", 0, 0, 0.3379], ["S", "1b", "1/3", "2/3", 0.1536], ["S", "1b", "1/3", "2/3", 0.8452]], "relaxed_in": "r²SCAN+rVV10", "starting_structure": "a calculated one from the Open Quantum Materials Database"}, "values": {"mean_charges_e": {"Cs": 0.78, "Ce": 1.87, "Se": -1.28, "S": -1.34}, "mean_basin_volumes_Å3": {"Cs": 37.5, "Ce": 21.1, "Se": 37.9, "S": 34.2}}, "ground_state": {"method": "r²SCAN+rVV10", "program": "our DFT code", "energy_above_hull_meV_per_atom": 2, "magnetic_order": "ferrimagnetic"}, "notes_on_the_results": {"notes": ["The remaining notes are on the crystal's structure and ground state.", "Its opposed Ce moments are equal, as in an antiferromagnet, and it counts as ferrimagnetic only because no symmetry relates their sites."]}, "run_times": {"this_property": ["Our DFT code, r²SCAN+rVV10 single point with Bader charges (8 atoms, 288 k-points, spin-polarised): 2.7 min on 16 vCPUs (Intel Xeon)."]}}